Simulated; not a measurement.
{"formula": "HfCrAs", "space_group": "P-62m", "property": "magnetocrystalline anisotropy and orbital moments", "method": {"name": "r²SCAN with spin–orbit coupling, in the projected form, by second variation, summed by tetrahedra, without the spins' canting", "program": "dft", "known_error": "On 20 ferromagnetic metals in our tests, given their measured structures and orders, it had the measured easy direction for 16 and the anisotropy constant within a factor of two for 10, but another order can reverse its sign. r²SCAN has no unique form for spins that can tilt. On 60 random magnets with small cells, in the DFT code but with smearing, older PAW data and coarser k-meshes, the spin–orbit part in its multicollinear form, which we trust less, differed from the projected form's by a median of 21%, and had the other sign for 6."}, "notes": ["With so heavy an element, second variation can be a third off a self-consistent result.", "The anisotropy is for 0 K, and includes the dipolar energy. We haven't tested the orbital moments against measurements.", "An element's sites are numbered as they come in the structure.", "The remaining notes are on the crystal's structure and ground state.", "r²SCAN puts the magnetic metals Cr, Fe and Co too low in energy beside many of their compounds, so one that has been made can seem unstable, most of all where that element is among its competing phases.", "r²SCAN can give a metal moments that are too large, or that the real one lacks, and can choose the wrong order.", "r²SCAN's large moments on Cr made several metals' volumes over 5% too large in our tests."], "caution": "Some of these results are doubtful; see the notes after them.", "structure": {"cell": {"a": 6.74, "c": 3.732}, "sites": [["Hf", "3f", 0.4114, 0, 0], ["Cr", "3g", 0.7521, 0, 0.5], ["As", "1a", 0, 0, 0], ["As", "2d", "1/3", "2/3", 0.5]], "relaxed_in": "r²SCAN", "starting_structure": "a calculated one from the Alexandria database"}, "values": {"anisotropy_constant_MJ_per_m3": -0.24, "anisotropy_energy_meV_per_magnetic_atom": -0.074, "easy_plane_at_right_angles_to": "c", "direction_is_clear_of_the_k_point_error": false, "spin_magnetisation_T": 0.6, "orbital_moments_μB": {"spins along c": {"Hf": -0.028, "Cr": -0.008, "As1": 0.003}, "spins along a": {"Hf": -0.026, "Cr": -0.004, "As1": -0.002}}}, "ground_state": {"method": "r²SCAN", "program": "dft", "energy_above_hull_meV_per_atom": 130, "magnetic_order": "ferromagnetic"}, "notes_on_the_results": {"notes": ["Spin–orbit coupling is added to the collinear state by second variation. In r²SCAN the spin moments within atomic spheres are Hf −0.23, Cr 2.71, As1 −0.07 μB.", "The spins come out lying in the plane at right angles to c. Along c they cost 0.074 meV per magnetic atom more, so K = −0.243 MJ/m³, to within about 0.240 from the k-points and how they are summed. K is too near its error, so which direction is easier isn't settled.", "In meV per magnetic atom, the energy along a less that along c is made of −0.210 from spin–orbit coupling in second variation with smearing, +0.147 from removing the smearing and −0.011 from the dipolar fields between the atoms (without a sample's shape). Half the change in each element's spin–orbit energy is Hf −0.216, Cr +0.029, As +0.004. That splits what two elements cause together equally between them, and would add up to the first part if second order were exact. The shares leave out what removing the smearing adds, so they are at best a rough guide to which element causes the anisotropy.", "Orbital moments are means over a site's atoms, projected on orthogonalised (Löwdin) atomic orbitals, in second variation, and positive where parallel to the atom's spin.", "The anisotropy field 2|K|/M would be 1.02 T, but no field, magnetic hardness or energy product is given as a value, since K's sign isn't settled.", "The dipolar part is summed over the spin density of the run without spin–orbit coupling. It leaves out each atom's field on itself, taking an atom to be all the points that lie nearest to it.", "In its projected form, r²SCAN sees the spin density only along the direction that is being tested, so a tilt of the spins away from that direction has no exchange field. Symmetry lets the spins cant when they lie along some of these directions. The projected form leaves out the energy of that canting, which can exceed the whole anisotropy, and reverse its sign.", "The finest k-mesh has 9,720 points. The directions' energies are summed on it by tetrahedra, which have no smearing but converge more slowly with the k-mesh. The density, the spin and orbital moments and the elements' shares have a Gaussian smearing of 0.1 eV. The PAW data and the cutoff, of 528 eV, are the defaults of the DFT code."]}, "run_times": {"this_property": ["r²SCAN single point (9 atoms, 360 k-points, spin-polarised): 39 s on 4 vCPUs (Intel Xeon).", "NumPy and SciPy, dipolar sum over the spin density: 5 s on 4 vCPUs (Intel Xeon).", "r²SCAN single point with force-theorem magnetic anisotropy, continued from the converged state, 2 runs (9 atoms, 360 k-points, spin-polarised): 6.0 min (2,880-point k-mesh for the non-self-consistent bands) and 15 min (9,720-point k-mesh for the non-self-consistent bands) on 4 vCPUs (Intel Xeon).", "Together these used 88 vCPU-minutes."]}}